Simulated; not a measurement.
{"formula": "V2O3", "space_group": "C2/c", "property": "band gap and magnetic moments under pressure", "method": {"name": "r²SCAN+U (U = 1 eV on V), from cells of slightly less and more volume with the shape and atoms relaxed, at 0 K", "program": "dft", "known_error": "In our tests of r²SCAN on nine mostly stiff crystals without moments, the gap's dE/d ln V was on average 1.0 eV from the measured one and its dE/dP 7 meV per GPa, though a soft crystal's error per GPa can be many times that, and those tests say nothing of a magnet's slopes."}, "notes": ["The remaining notes are on the crystal's structure and ground state.", "In our tests on oxides, the gap in r²SCAN with a U missed measured ones by 0.5 eV on average, and was about as often too wide as too narrow.", "r²SCAN+U can choose the wrong magnetic order, or give one to a crystal that really has none."], "caution": "The crystal's structure or ground state is in some doubt; see the notes after the results.", "structure": {"cell": {"a": 8.631, "b": 5.074, "c": 5.545, "beta": 123.34}, "sites": [["V", "8f", 0.0955, 0.2469, 0.0482], ["O", "4e", 0, 0.0696, 0.25], ["O", "8f", 0.1527, 0.4, 0.7579]], "relaxed_in": "r²SCAN+U (U = 1 eV on V)", "starting_structure": "a measured one from the Crystallography Open Database"}, "values": {"gap_slope_with_pressure_meV_per_GPa": -11.9, "gap_slope_with_log_volume_eV": 2.55, "least_direct_gap_slope_with_log_volume_eV": 1.88, "log_moment_slope_with_log_volume": 0.42, "hydrostatic_bulk_modulus_GPa": 215}, "measured": ["Measured on V2O3 (R-3c): bulk modulus 173.5 GPa.", "Measured on V2O3 (α-Al2O3 type (trigonal), R-3c): bulk modulus 168.3 GPa (single crystal, 273 K, adiabatic, Hill average, ultrasonic pulse).", "Measured on V2O3 (karelianite, R-3c): bulk modulus 175 GPa (isothermal, high-pressure XRD)."], "ground_state": {"method": "r²SCAN+U", "program": "dft", "energy_above_hull_meV_per_atom": 0, "band_gap_eV": 0.77, "magnetic_order": "antiferromagnetic", "kind_of_order_is_decided_in_this_method": false}, "notes_on_the_results": {"notes": ["With 2% less and more volume (steps of 0.02 in ln V), and the shape and atoms relaxed, in the same magnetic order, the pressure changes by +4.48 and −4.12 GPa, which is a bulk modulus of 215 GPa. Each 1% of volume changes a by 0.27%, b by 0.42% and c by 0.27%, and the angles too.", "The r²SCAN+U gap changes by −51 meV when squeezed and by +51 meV when stretched, so dE/d ln V is 2.55 eV and dE/dP is −11.9 meV per GPa.", "The least direct gap changes by −37 meV when squeezed and by +38 meV when stretched, so its dE/d ln V is 1.88 eV and its dE/dP is −8.8 meV per GPa.", "The integral of the spin density's size, which is 0.78 μB per atom, changes by −0.84% when squeezed and by +0.82% when stretched, so d ln m/d ln V is 0.42.", "The remaining notes are on the crystal's structure and ground state.", "The magnetic order is undecided, since the states that were compared may fill their orbitals differently.", "Against the structure on which the magnetic orders were first compared, the lowest one's relaxation strains the crystal by up to 2.5% and shifts atoms by up to 0.07 Å."]}, "run_times": {"this_property": ["r²SCAN+U relaxation in a fixed cell, 9 runs (20 atoms, 200 k-points, spin-polarised): from 61 s (1 step) to 7.4 min (5 steps) on 16 vCPUs, summing to 37 min.", "r²SCAN+U single point with band energies, 3 runs (20 atoms, 200 k-points, spin-polarised): from 35 s (bands at 54 k-points) to 41 s (bands at 96 k-points) on 16 vCPUs (AMD EPYC), summing to 1.9 min.", "Together these used 10 vCPU-hours."]}}